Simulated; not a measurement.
{"formula": "Zr6Fe2N", "space_group": "P2_1/c", "property": "magnetic ground state among collinear orders", "method": {"name": "r²SCAN", "program": "dft", "known_error": "On metals of V to Ni other than oxides and halides in our tests, it told rightly whether a magnet has a net moment or is an antiferromagnet in 82 of 96, made strong magnets' net moments 14% too large on average, and gave moments to 13 of 22 that have no magnetic order. Its competing phases and elements may have used any of our builds. Put on one zero, their energies agreed within 0.13 meV per atom in nine of ten, but about one magnetic run in fifty ended in another state."}, "notes": ["The moments are spins alone, and a site's is that within a sphere whose radius is about 0.4 of its atom's shortest bond.", "A label such as Zr1 counts that element's sites, in the structure's order.", "Plain r²SCAN's moments in the antiferromagnetic metals that we tested were about right where the measured ones are large, but 1 to 2 μB too high where those are about 2 μB or less. Plain r²SCAN also gives moments, small or large, to many metals that have no magnetic order."], "caution": "Some of these results are doubtful; see the notes after them.", "structure": {"cell": {"a": 5.885, "b": 6.276, "c": 10.554, "beta": 122.37}, "sites": [["Zr", "4e", 0.1161, 0.0378, 0.2428], ["Zr", "4e", 0.235, 0.6838, 0.0594], ["Zr", "4e", 0.3742, 0.1783, 0.0596], ["Fe", "4e", 0.3068, 0.0985, 0.7616], ["N", "2a", 0, 0, 0]], "relaxed_in": "r²SCAN", "starting_structure": "a calculated one from the Alexandria database"}, "values": {"magnetic_order": "antiferromagnetic", "kind_of_order_is_decided_in_this_method": true, "net_moment_μB_per_formula_unit": 0.0, "site_moments_μB": {"Zr1": [0.1, -0.1], "Zr3": [0.04, -0.04], "Fe": [1.51, -1.51]}, "list_of_orders": [{"order": "the ground state's order (spins opposed in all of the Fe–Fe pairs at 3.94 Å, none at 4.40 Å and all at 4.95 Å)", "energy_meV_per_magnetic_atom": -23}, {"order": "spins opposed in all of the Fe–Fe pairs at 3.94 Å, all at 4.40 Å and none at 4.95 Å", "energy_meV_per_magnetic_atom": -20}, {"order": "spins opposed in none of the Fe–Fe pairs at 3.94 Å, all at 4.40 Å and all at 4.95 Å", "energy_meV_per_magnetic_atom": -13.7}, {"order": "spins opposed in half of the Fe–Fe pairs at 3.94 Å, all at 4.40 Å and none at 4.95 Å", "energy_meV_per_magnetic_atom": -7.3}, {"order": "parallel spins (1.1 μB on Fe)", "energy_meV_per_magnetic_atom": 0}]}, "ground_state": {"method": "r²SCAN", "program": "dft", "energy_above_hull_meV_per_atom": 100}, "notes_on_the_results": {"notes": ["By their coarse meshes of k-points, the list's energies can be several meV off.", "Spins are opposed in all of the Fe–Fe pairs at 3.96 Å and in none at 4.45 Å. The spins form (1 0 −2) layers 2.1 to 2.8 Å apart, two up and two down.", "This is the lowest state found from 19 collinear starts. The list's distances and energies, per Fe, are from rougher runs with fewer k-points, on the structure relaxed from parallel spins. With the two compared states relaxed and with the full k-points, this state lies 28 meV per Fe below parallel spins. The list leaves out further states, from −5.9 up."]}}